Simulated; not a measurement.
{"material": "TiAl on AlGaN₂(000-1)", "family": "contacts to nitride semiconductors", "design": {"semiconductor": "AlGaN2", "face": "(000-1)", "contact": "TiAl"}, "name": "TiAl on AlGaN₂(000-1)", "semiconductor": "AlGaN2", "semiconductor_face": "(000-1)", "contact": "TiAl", "contact_structure": "L1₀", "contact_space_group": "P4/mmm", "spin": "none, so any magnetic order is left out", "terminating_element": null, "segregated_element": null, "method": "Periodic cells of alternating semiconductor and contact, each with two interfaces and its own orientation of the contact, which takes the strain. The learned potential PET-MAD chose each cell's endings and arrangement. Our DFT code then relaxed all but the semiconductor's middle in r²SCAN (PAW, 480 eV). A barrier joins r²SCAN's Fermi level to the bulk's HSE06 band edges through the electrostatic potential in that middle, with spin–orbit coupling in the valence edge. It is the named face's, and the interface energy is the mean of that face's and the opposite one's. The interface energy is against the bulk semiconductor and the strained contact, whose strain energy is the learned potential's, at the chemical potentials given, which are in the middle of any range that is left free, and against the pure element for any added atoms. That with no reservoir has each cell at the potentials that favour it least, of those that the two crystals allow with the difference between the two mixed elements held as given. A relaxation has settled once its forces are under 0.12 eV/Å and the next step promises under 0.03 eV, or once they are under 0.35 eV/Å and two steps have gained under 0.03 eV.", "check_against_measurements": {"summary": "This method failed its comparison with measurements on such contacts. Against published electron barriers of 13 contacts on GaN and AlN, it was 1.16 eV off (root mean square), though studies of n-type and p-type layers differ by more than that among themselves. Within one study, the difference between two contacts was 1.00 eV off, which is worse than the 0.42 eV of predicting none. AlGaN₂, BN, most compounds and interface energies are unchecked. That comparison came before the search was made to favour stoichiometric faces, and a rerun of most of its cases was still worse than predicting none. The calculated gaps of GaN and AlN are 3.15 and 5.61 eV, against a measured 3.43 (Liu et al., MRS Proceedings) and 6.02 (Physical Review B 82, 075208, 2010). So these values are this method's, and aren't known to be a real contact's.", "properties": {}}, "notes": ["across this face the ordered alloy is a stack of pure planes, and each face is tried with only three of its four endings, so which parent compound's layer the contact meets, and a surplus of up to a plane, needn't be a preference", "on this polar face the barrier is rough, as the potential's slope in the semiconductor's middle is followed in a straight line to the face", "every interface is clean and at 0 K; the search lets the outer 3 to 4 Å of each crystal mix, which for a reactive metal can take up most or all of the contact, as that may be only 11 Å thick", "the search is short and can miss the lowest arrangement, and the barriers have no image lowering or band bending", "the k-mesh is shifted to leave out the zone's centre, so states at a band's very edge aren't sampled; a negative barrier means that the Fermi level lies in the band, and its size is rough", "VASP supplied the band edges' small steps from the k-mesh to the true extrema, and the spin–orbit shift", "the two mixed elements' chemical potentials differ as the energies of formation of AlN and GaN do, or as nearly as the contact allows", "in choosing the cells, any more or less N than a stoichiometric face has was priced at whichever end of the semiconductor's range of chemical potentials favours it least", "AlGaN₂ is an ordered crystal, which stands for the alloy with equal parts", "the search could add or remove outer atoms, so the element that meets the contact needn't be the one that usually ends this face"], "caution": "Some of these results are doubtful; see the notes after them.", "electron_barrier_eV": 1.08, "hole_barrier_eV": 3.1, "hse06_band_gap_eV": 4.18, "interface_energy_J_per_m2": -0.63, "interface_energy_with_no_reservoir_J_per_m2": -0.63, "values_are": "means over the cells", "cells_without_a_result": 0, "barrier_standard_error_eV": 0.19, "barrier_standard_error_is": "from the 0.27 eV by which such a contact's cells usually scatter", "chemical_potentials_against_the_elements_eV": {"Al": -0.91, "Ga": 0.0, "N": -1.82, "Ti": 0.0}, "cells": [{"contact_face": "(001)", "contact_strains_percent": [-2.1, -3.1], "area_angstrom2": 60.0, "formula": "Al58Ga28N71Ti31", "electron_barrier_eV": 0.93, "hole_barrier_eV": 3.25, "interface_energy_J_per_m2": -0.67, "rough_electron_barrier_at_the_opposite_face_eV": 1.16, "k_mesh": [6, 2, 1], "largest_force_eV_per_angstrom": 0.064, "relaxation_settled": true, "thickest_mixed_layer_angstrom": 2.8, "contact_atoms": 55, "contact_atoms_over_3.6_angstrom_from_the_semiconductors": 28, "structure_from_the_learned_potential": {"lattice_angstrom": [[4.718, 2.724, 0.0], [-7.864, 8.172, 0.0], [-3.549, 0.386, 38.762]], "species": ["Al", "Al", "Al", "Al", "Al", "Al", "Al", "Al", "Ti", "Ti", "Ti", "Ti", "Ti", "Ti", "Ti", "N", "N", "N", "N", "N", "N", "N", "Al", "Al", "Al", "Al", "Al", "Al", "Al", "N", "N", "N", "N", "N", "N", "N", "Ga", "Ga", "Ga", "Ga", "Ga", "Ga", "Ga", "N", "N", "N", "N", "N", "N", "N", "Al", "Al", "Al", "Al", "Al", "Al", "Al", "N", "N", "N", "N", "N", "N", "N", "Ga", "Ga", "Ga", "Ga", "Ga", "Ga", "Ga", "N", "N", "N", "N", "N", "N", "N", "Al", "Al", "Al", "Al", "Al", "Al", "Al", "N", "N", "N", "N", "N", "N", "N", "Ga", "Ga", "Ga", "Ga", "Ga", "Ga", "Ga", "N", "N", "N", "N", "N", "N", "N", "Al", "Al", "Al", "Al", "Al", "Al", "Al", "N", "N", "N", "N", "N", "N", "N", "Ga", "Ga", "Ga", "Ga", "Ga", "Ga", "Ga", "N", "N", "N", "N", "N", "N", "N", "Al", "Al", "Al", "Al", "Al", "Al", "Ti", "N", "N", "N", "N", "N", "N", "N", "Ti", "Ti", "Ti", "Ti", "Ti", "Ti", "Ti", "N", "Al", "Al", "Al", "Al", "Al", "Al", "Al", "Al", "Ti", "Ti", "Ti", "Ti", "Ti", "Ti", "Ti", "Ti", "Al", "Al", "Al", "Al", "Al", "Al", "Al", "Al", "Ti", "Ti", "Ti", "Ti", "Ti", "Ti", "Ti", "Ti"], "cartesian_positions_angstrom": [[0.738, 5.403, -15.615], [-4.426, 8.902, -15.615], [2.076, 3.061, -15.605], [-0.608, 7.753, -15.612], [-3.064, 6.558, -15.606], [-6.709, 7.409, -15.572], [-1.69, 4.159, -15.561], [-0.275, 1.687, -15.541], [0.035, 3.625, -13.287], [1.581, 0.943, -13.278], [-1.543, 6.324, -13.208], [-4.727, 6.39, -13.187], [-3.127, 9.069, -13.11], [-3.14, 3.645, -13.096], [3.163, 3.638, -13.065], [-1.558, 8.138, -12.364], [0.005, 5.418, -12.362], [-3.16, 5.473, -12.362], [-4.739, 8.189, -12.363], [1.562, 2.718, -12.357], [-1.56, 2.742, -12.354], [-7.839, 8.164, -12.356], [0.0, 5.436, -10.45], [1.566, 2.717, -10.448], [-4.725, 8.174, -10.45], [-1.565, 8.16, -10.448], [-3.147, 5.455, -10.447], [-7.85, 8.17, -10.44], [-1.563, 2.73, -10.439], [3.147, 3.628, -9.919], [-3.147, 3.632, -9.917], [-3.142, 9.072, -9.916], [-4.721, 6.357, -9.909], [-1.57, 6.347, -9.906], [1.574, 0.907, -9.898], [0.003, 3.628, -9.896], [-3.144, 9.076, -7.918], [-3.146, 3.632, -7.918], [3.146, 3.63, -7.918], [-1.571, 6.353, -7.916], [-4.718, 6.356, -7.917], [0.002, 3.631, -7.912], [1.574, 0.908, -7.913], [-1.574, 2.722, -7.285], [4.718, 2.721, -7.285], [-3.146, 5.447, -7.284], [-1.572, 8.17, -7.284], [-4.717, 8.171, -7.282], [0.001, 5.447, -7.281], [1.575, 2.723, -7.28], [-4.716, 8.171, -5.373], [-3.144, 5.447, -5.374], [-1.571, 8.171, -5.374], [-1.572, 2.723, -5.374], [0.002, 5.448, -5.372], [0.001, -0.001, -5.374], [1.575, 2.723, -5.372], [-6.29, 9.078, -4.818], [-4.718, 6.354, -4.818], [-3.145, 9.079, -4.818], [-3.145, 3.631, -4.818], [-1.573, 6.355, -4.818], [3.146, 3.631, -4.818], [0.0, 3.631, -4.818], [-6.291, 9.08, -2.846], [-4.718, 6.356, -2.846], [-3.145, 9.08, -2.846], [-3.145, 3.632, -2.846], [-1.573, 6.356, -2.846], [3.145, 3.632, -2.846], [0.0, 3.632, -2.846], [-4.718, 8.172, -2.178], [-3.145, 5.448, -2.178], [-1.573, 8.172, -2.178], [-1.573, 2.724, -2.178], [0.0, 5.448, -2.178], [0.0, 0.0, -2.178], [1.573, 2.724, -2.178], [-4.718, 8.172, -0.286], [-3.145, 5.448, -0.286], [-1.573, 8.172, -0.286], [-1.573, 2.724, -0.286], [0.0, 5.448, -0.286], [0.0, 0.0, -0.286], [1.573, 2.724, -0.286], [-6.291, 9.08, 0.286], [-4.718, 6.356, 0.286], [-3.145, 9.08, 0.286], [-3.145, 3.632, 0.286], [-1.573, 6.356, 0.286], [3.145, 3.632, 0.286], [0.0, 3.632, 0.286], [-6.291, 9.08, 2.252], [-4.718, 6.356, 2.252], [-3.145, 9.08, 2.252], [-3.145, 3.632, 2.252], [-1.573, 6.356, 2.252], [3.145, 3.632, 2.252], [0.0, 3.632, 2.252], [-4.718, 8.172, 2.919], [-3.145, 5.448, 2.919], [-1.573, 8.172, 2.919], [-1.573, 2.724, 2.919], [0.0, 5.448, 2.919], [0.0, 0.0, 2.919], [1.573, 2.724, 2.919], [-4.717, 8.172, 4.797], [-3.144, 5.447, 4.797], [-1.572, 8.171, 4.8], [-1.571, 2.726, 4.795], [0.003, 5.448, 4.796], [0.0, 0.002, 4.795], [1.574, 2.725, 4.794], [-6.29, 9.077, 5.389], [-4.719, 6.352, 5.408], [-3.142, 9.077, 5.407], [-3.146, 3.635, 5.397], [-1.573, 6.358, 5.41], [3.145, 3.633, 5.389], [0.0, 3.634, 5.393], [-6.297, 9.08, 7.323], [3.139, 3.643, 7.326], [0.003, 3.629, 7.331], [-3.145, 3.634, 7.334], [-4.697, 6.362, 7.341], [-3.166, 9.095, 7.342], [-1.565, 6.333, 7.344], [1.576, 2.72, 8.016], [4.711, 2.733, 8.022], [-1.575, 2.732, 8.025], [-4.726, 8.168, 8.028], [0.007, 5.446, 8.037], [-3.141, 5.45, 8.049], [-1.572, 8.172, 8.081], [1.587, 2.704, 9.879], [-0.032, 0.045, 9.886], [-4.743, 8.178, 9.892], [-1.577, 2.75, 9.892], [0.045, 5.413, 9.905], [-3.127, 5.436, 9.922], [-1.581, 8.176, 10.017], [0.023, 3.599, 10.471], [3.119, 3.664, 10.47], [-6.308, 9.069, 10.483], [-3.234, 9.134, 10.49], [-3.146, 3.637, 10.504], [-4.651, 6.386, 10.538], [-1.534, 6.274, 10.554], [0.1, 3.416, 12.433], [3.051, 3.834, 12.435], [-6.324, 8.954, 12.477], [-3.505, 9.367, 12.479], [-3.186, 3.728, 12.5], [-1.33, 5.884, 12.522], [-4.575, 6.462, 12.587], [-6.395, 6.98, 12.894], [2.262, 2.407, 14.676], [0.907, 4.815, 14.687], [-1.48, 3.472, 14.698], [-0.114, 1.118, 14.734], [-0.41, 7.194, 14.759], [-2.842, 5.831, 14.767], [-6.57, 6.838, 14.816], [-4.23, 8.199, 14.83], [-2.327, 7.699, 16.856], [-3.727, 10.082, 16.831], [2.773, 4.28, 16.827], [-3.302, 3.927, 16.84], [-4.694, 6.334, 16.805], [-6.114, 8.758, 16.814], [0.386, 2.972, 16.83], [-0.964, 5.329, 16.848], [-2.835, 5.827, 18.946], [-4.216, 8.213, 18.933], [2.272, 2.428, 18.941], [0.906, 4.81, 18.952], [-0.466, 7.196, 18.946], [-6.571, 6.859, 18.933], [-0.093, 1.069, 18.943], [-1.463, 3.445, 18.954], [-2.327, 7.681, 21.038], [-3.71, 10.062, 21.05], [2.766, 4.283, 21.084], [-3.337, 3.962, 21.085], [-4.718, 6.363, 21.057], [-6.094, 8.751, 21.041], [0.403, 2.951, 21.048], [-0.957, 5.313, 21.05]]}, "structure_relaxed_in_r2scan": {"lattice_angstrom": [[4.718, 2.724, 0.0], [-7.864, 8.172, 0.0], [-3.515, 0.405, 38.539]], "species": ["Al", "Al", "Al", "Al", "Al", "Al", "Al", "Al", "Ti", "Ti", "Ti", "Ti", "Ti", "Ti", "Ti", "N", "N", "N", "N", "N", "N", "N", "Al", "Al", "Al", "Al", "Al", "Al", "Al", "N", "N", "N", "N", "N", "N", "N", "Ga", "Ga", "Ga", "Ga", "Ga", "Ga", "Ga", "N", "N", "N", "N", "N", "N", "N", "Al", "Al", "Al", "Al", "Al", "Al", "Al", "N", "N", "N", "N", "N", "N", "N", "Ga", "Ga", "Ga", "Ga", "Ga", "Ga", "Ga", "N", "N", "N", "N", "N", "N", "N", "Al", "Al", "Al", "Al", "Al", "Al", "Al", "N", "N", "N", "N", "N", "N", "N", "Ga", "Ga", "Ga", "Ga", "Ga", "Ga", "Ga", "N", "N", "N", "N", "N", "N", "N", "Al", "Al", "Al", "Al", "Al", "Al", "Al", "N", "N", "N", "N", "N", "N", "N", "Ga", "Ga", "Ga", "Ga", "Ga", "Ga", "Ga", "N", "N", "N", "N", "N", "N", "N", "Al", "Al", "Al", "Al", "Al", "Al", "Ti", "N", "N", "N", "N", "N", "N", "N", "Ti", "Ti", "Ti", "Ti", "Ti", "Ti", "Ti", "N", "Al", "Al", "Al", "Al", "Al", "Al", "Al", "Al", "Ti", "Ti", "Ti", "Ti", "Ti", "Ti", "Ti", "Ti", "Al", "Al", "Al", "Al", "Al", "Al", "Al", "Al", "Ti", "Ti", "Ti", "Ti", "Ti", "Ti", "Ti", "Ti"], "cartesian_positions_angstrom": [[0.7, 5.424, -15.556], [-4.439, 8.887, -15.563], [2.049, 3.061, -15.537], [-0.63, 7.779, -15.576], [-3.068, 6.55, -15.569], [-6.734, 7.421, -15.533], [-1.706, 4.143, -15.526], [-0.301, 1.684, -15.504], [0.057, 3.639, -13.307], [1.597, 0.957, -13.302], [-1.516, 6.326, -13.256], [-4.719, 6.411, -13.226], [-3.116, 9.069, -13.136], [-3.138, 3.654, -13.111], [3.158, 3.638, -13.067], [-1.543, 8.135, -12.38], [0.007, 5.415, -12.356], [-3.156, 5.491, -12.381], [-4.74, 8.202, -12.362], [1.554, 2.715, -12.345], [-1.562, 2.746, -12.365], [-7.837, 8.16, -12.369], [-0.002, 5.437, -10.472], [1.562, 2.718, -10.466], [-4.727, 8.177, -10.476], [-1.562, 8.162, -10.485], [-3.146, 5.462, -10.485], [-7.85, 8.17, -10.475], [-1.565, 2.734, -10.472], [3.148, 3.632, -9.913], [-3.147, 3.639, -9.912], [-3.14, 9.074, -9.91], [-4.72, 6.36, -9.902], [-1.571, 6.352, -9.898], [1.572, 0.908, -9.884], [0.0, 3.631, -9.881], [-3.143, 9.077, -7.942], [-3.146, 3.635, -7.942], [3.146, 3.631, -7.941], [-1.572, 6.356, -7.938], [-4.718, 6.356, -7.94], [0.0, 3.632, -7.928], [1.574, 0.907, -7.93], [-1.576, 2.723, -7.275], [4.716, 2.721, -7.275], [-3.146, 5.448, -7.275], [-1.572, 8.172, -7.275], [-4.715, 8.171, -7.274], [0.002, 5.451, -7.273], [1.576, 2.724, -7.272], [-4.717, 8.171, -5.381], [-3.145, 5.448, -5.382], [-1.572, 8.172, -5.382], [-1.574, 2.723, -5.381], [0.001, 5.449, -5.381], [-0.0, -0.001, -5.381], [1.574, 2.724, -5.38], [-6.29, 9.079, -4.807], [-4.718, 6.356, -4.806], [-3.145, 9.08, -4.806], [-3.145, 3.632, -4.806], [-1.573, 6.356, -4.806], [3.146, 3.632, -4.805], [-0.0, 3.632, -4.807], [-6.291, 9.08, -2.846], [-4.718, 6.356, -2.846], [-3.145, 9.08, -2.846], [-3.145, 3.632, -2.846], [-1.573, 6.356, -2.846], [3.145, 3.632, -2.846], [0.0, 3.632, -2.846], [-4.718, 8.172, -2.178], [-3.145, 5.448, -2.178], [-1.573, 8.172, -2.178], [-1.573, 2.724, -2.178], [0.0, 5.448, -2.178], [0.0, 0.0, -2.178], [1.573, 2.724, -2.178], [-4.718, 8.172, -0.286], [-3.145, 5.448, -0.286], [-1.573, 8.172, -0.286], [-1.573, 2.724, -0.286], [0.0, 5.448, -0.286], [0.0, 0.0, -0.286], [1.573, 2.724, -0.286], [-6.291, 9.08, 0.286], [-4.718, 6.356, 0.286], [-3.145, 9.08, 0.286], [-3.145, 3.632, 0.286], [-1.573, 6.356, 0.286], [3.145, 3.632, 0.286], [0.0, 3.632, 0.286], [-6.291, 9.08, 2.252], [-4.718, 6.356, 2.252], [-3.145, 9.08, 2.252], [-3.145, 3.632, 2.252], [-1.573, 6.356, 2.252], [3.145, 3.632, 2.252], [0.0, 3.632, 2.252], [-4.718, 8.172, 2.919], [-3.145, 5.448, 2.919], [-1.573, 8.172, 2.919], [-1.573, 2.724, 2.919], [0.0, 5.448, 2.919], [0.0, 0.0, 2.919], [1.573, 2.724, 2.919], [-4.717, 8.169, 4.816], [-3.147, 5.448, 4.814], [-1.573, 8.171, 4.814], [-1.573, 2.724, 4.809], [0.0, 5.448, 4.811], [0.001, -0.002, 4.812], [1.573, 2.722, 4.809], [-6.289, 9.076, 5.38], [-4.721, 6.351, 5.399], [-3.142, 9.075, 5.399], [-3.147, 3.634, 5.382], [-1.574, 6.357, 5.396], [3.146, 3.632, 5.375], [0.0, 3.632, 5.378], [-6.291, 9.073, 7.339], [3.141, 3.636, 7.334], [0.002, 3.625, 7.337], [-3.147, 3.634, 7.342], [-4.711, 6.354, 7.365], [-3.153, 9.081, 7.367], [-1.569, 6.345, 7.36], [1.577, 2.716, 7.982], [4.711, 2.729, 7.997], [-1.577, 2.729, 7.988], [-4.722, 8.165, 8.012], [0.005, 5.441, 8.003], [-3.141, 5.448, 8.021], [-1.571, 8.163, 8.069], [1.587, 2.698, 9.877], [-0.033, 0.056, 9.894], [-4.742, 8.178, 9.916], [-1.587, 2.749, 9.884], [0.042, 5.395, 9.898], [-3.138, 5.429, 9.922], [-1.581, 8.165, 10.078], [0.017, 3.585, 10.417], [3.108, 3.67, 10.427], [-6.306, 9.072, 10.429], [-3.218, 9.142, 10.459], [-3.159, 3.633, 10.449], [-4.661, 6.38, 10.489], [-1.538, 6.264, 10.516], [0.104, 3.399, 12.378], [2.996, 3.855, 12.394], [-6.28, 8.95, 12.424], [-3.515, 9.392, 12.459], [-3.232, 3.722, 12.436], [-1.338, 5.846, 12.485], [-4.563, 6.499, 12.558], [-6.392, 6.98, 12.872], [2.28, 2.402, 14.609], [0.898, 4.815, 14.608], [-1.494, 3.498, 14.618], [-0.112, 1.145, 14.655], [-0.406, 7.191, 14.693], [-2.841, 5.864, 14.715], [-6.556, 6.858, 14.768], [-4.216, 8.224, 14.787], [-2.322, 7.716, 16.817], [-3.71, 10.094, 16.755], [2.775, 4.28, 16.752], [-3.297, 3.933, 16.767], [-4.696, 6.346, 16.706], [-6.113, 8.787, 16.731], [0.374, 3.0, 16.76], [-0.967, 5.352, 16.789], [-2.838, 5.834, 18.834], [-4.218, 8.23, 18.815], [2.272, 2.451, 18.819], [0.909, 4.827, 18.834], [-0.455, 7.209, 18.833], [-6.563, 6.879, 18.819], [-0.093, 1.086, 18.82], [-1.466, 3.457, 18.836], [-2.322, 7.691, 20.852], [-3.698, 10.068, 20.891], [2.777, 4.287, 20.935], [-3.337, 3.987, 20.939], [-4.723, 6.402, 20.909], [-6.1, 8.783, 20.858], [0.4, 2.968, 20.865], [-0.957, 5.323, 20.877]]}}, {"contact_face": "(001)", "contact_strains_percent": [1.6, -5.1], "area_angstrom2": 68.5, "formula": "Al67Ga32N81Ti34", "electron_barrier_eV": 1.23, "hole_barrier_eV": 2.95, "interface_energy_J_per_m2": -0.59, "rough_electron_barrier_at_the_opposite_face_eV": 1.45, "k_mesh": [4, 4, 1], "largest_force_eV_per_angstrom": 0.025, "relaxation_settled": true, "thickest_mixed_layer_angstrom": 0.6, "contact_atoms": 61, "contact_atoms_over_3.6_angstrom_from_the_semiconductors": 31, "structure_from_the_learned_potential": {"lattice_angstrom": [[-3.145, 5.448, 0.0], [-7.864, -8.172, 0.0], [-0.477, -4.109, 38.727]], "species": ["Al", "Al", "Al", "Al", "Al", "Al", "Al", "Al", "Al", "Ti", "Ti", "Ti", "Ti", "Ti", "Ti", "Ti", "Ti", "N", "N", "N", "N", "N", "N", "N", "N", "Al", "Al", "Al", "Al", "Al", "Al", "Al", "Al", "N", "N", "N", "N", "N", "N", "N", "N", "Ga", "Ga", "Ga", "Ga", "Ga", "Ga", "Ga", "Ga", "N", "N", "N", "N", "N", "N", "N", "N", "Al", "Al", "Al", "Al", "Al", "Al", "Al", "Al", "N", "N", "N", "N", "N", "N", "N", "N", "Ga", "Ga", "Ga", "Ga", "Ga", "Ga", "Ga", "Ga", "N", "N", "N", "N", "N", "N", "N", "N", "Al", "Al", "Al", "Al", "Al", "Al", "Al", "Al", "N", "N", "N", "N", "N", "N", "N", "N", "Ga", "Ga", "Ga", "Ga", "Ga", "Ga", "Ga", "Ga", "N", "N", "N", "N", "N", "N", "N", "N", "Al", "Al", "Al", "Al", "Al", "Al", "Al", "Al", "N", "N", "N", "N", "N", "N", "N", "N", "Ga", "Ga", "Ga", "Ga", "Ga", "Ga", "Ga", "Ga", "N", "N", "N", "N", "N", "N", "N", "N", "Al", "Al", "Al", "Al", "Al", "Al", "Al", "Al", "N", "N", "N", "N", "N", "N", "N", "N", "Ti", "Ti", "Ti", "Ti", "Ti", "Ti", "Ti", "Ti", "N", "Al", "Al", "Al", "Al", "Al", "Al", "Al", "Al", "Al", "Ti", "Ti", "Ti", "Ti", "Ti", "Ti", "Ti", "Ti", "Ti", "Al", "Al", "Al", "Al", "Al", "Al", "Al", "Al", "Al", "Ti", "Ti", "Ti", "Ti", "Ti", "Ti", "Ti", "Ti", "Ti"], "cartesian_positions_angstrom": [[-1.32, 1.916, -15.646], [-2.703, -0.453, -15.639], [-4.075, -2.819, -15.637], [-7.804, -3.865, -15.634], [-5.435, -5.2, -15.63], [-9.949, -2.149, -15.608], [-6.402, -1.417, -15.598], [-4.955, 1.089, -15.575], [-3.498, 3.583, -15.578], [-4.685, -0.913, -13.31], [-3.134, 1.78, -13.295], [-6.257, -3.607, -13.257], [-9.442, -3.67, -13.23], [-7.838, -6.338, -13.175], [-7.863, -0.933, -13.157], [-6.278, 1.797, -13.121], [-1.553, -0.913, -13.121], [-7.875, -2.754, -12.39], [-1.582, 2.702, -12.387], [-6.289, -0.029, -12.38], [-4.71, -2.705, -12.38], [-3.146, -0.004, -12.381], [-6.28, -5.416, -12.374], [-4.707, 2.713, -12.37], [-7.85, -8.154, -12.367], [-1.576, 2.717, -10.46], [-7.864, -2.734, -10.458], [-4.717, -2.72, -10.455], [-3.147, -0.002, -10.457], [-6.286, -0.011, -10.449], [-6.286, -5.441, -10.448], [-4.711, 2.718, -10.44], [-11.002, -2.721, -10.44], [-4.711, -4.539, -9.908], [-9.43, -1.813, -9.907], [-3.142, -1.818, -9.906], [-3.142, 3.631, -9.904], [-6.294, -1.824, -9.906], [-1.574, 0.904, -9.905], [-7.867, -4.546, -9.907], [-4.718, 0.902, -9.903], [-4.715, -4.54, -7.923], [-1.573, 0.907, -7.922], [-6.291, -1.82, -7.922], [-7.864, -4.542, -7.923], [-9.433, -1.815, -7.922], [-3.143, 3.631, -7.919], [-3.144, -1.817, -7.922], [-4.717, 0.905, -7.919], [-11.008, -2.724, -7.282], [-6.29, -5.447, -7.282], [-4.717, -2.725, -7.281], [-4.717, 2.723, -7.281], [-6.291, -0.003, -7.281], [-7.864, -2.727, -7.28], [-3.145, -0.002, -7.279], [-9.436, -5.45, -7.279], [-7.862, -2.725, -5.375], [-6.29, -0.001, -5.376], [-4.717, 2.723, -5.376], [-6.289, -5.448, -5.376], [-4.717, -2.725, -5.376], [-3.144, -0.001, -5.375], [-9.435, -5.449, -5.375], [0.002, -0.0, -5.376], [-9.436, -1.817, -4.814], [-4.718, -4.541, -4.814], [-3.145, -1.818, -4.814], [-7.863, -4.542, -4.814], [-6.29, -1.818, -4.814], [-4.718, 0.906, -4.814], [-3.145, 3.631, -4.814], [-1.572, 0.906, -4.814], [-9.436, -1.816, -2.846], [-4.718, -4.54, -2.846], [-3.145, -1.816, -2.846], [-7.864, -4.54, -2.846], [-6.291, -1.816, -2.846], [-4.718, 0.908, -2.846], [-3.145, 3.632, -2.846], [-1.573, 0.908, -2.846], [-7.864, -2.724, -2.178], [-6.291, 0.0, -2.178], [-4.718, 2.724, -2.178], [-6.291, -5.448, -2.178], [-4.718, -2.724, -2.178], [-3.145, 0.0, -2.178], [-9.436, -5.448, -2.178], [0.0, 0.0, -2.178], [-7.864, -2.724, -0.286], [-6.291, 0.0, -0.286], [-4.718, 2.724, -0.286], [-6.291, -5.448, -0.286], [-4.718, -2.724, -0.286], [-3.145, 0.0, -0.286], [-9.436, -5.448, -0.286], [0.0, 0.0, -0.286], [-9.436, -1.816, 0.286], [-4.718, -4.54, 0.286], [-3.145, -1.816, 0.286], [-7.864, -4.54, 0.286], [-6.291, -1.816, 0.286], [-4.718, 0.908, 0.286], [-3.145, 3.632, 0.286], [-1.573, 0.908, 0.286], [-9.436, -1.816, 2.252], [-4.718, -4.54, 2.252], [-3.145, -1.816, 2.252], [-7.864, -4.54, 2.252], [-6.291, -1.816, 2.252], [-4.718, 0.908, 2.252], [-3.145, 3.632, 2.252], [-1.573, 0.908, 2.252], [-7.864, -2.724, 2.919], [-6.291, 0.0, 2.919], [-4.718, 2.724, 2.919], [-6.291, -5.448, 2.919], [-4.718, -2.724, 2.919], [-3.145, 0.0, 2.919], [-9.436, -5.448, 2.919], [0.0, 0.0, 2.919], [-7.863, -2.723, 4.8], [-6.29, 0.001, 4.799], [-4.715, 2.725, 4.799], [-6.292, -5.446, 4.8], [-4.718, -2.723, 4.799], [-3.143, 0.0, 4.801], [-9.434, -5.449, 4.801], [0.001, 0.0, 4.802], [-9.436, -1.814, 5.395], [-4.721, -4.541, 5.392], [-3.145, -1.818, 5.394], [-7.865, -4.538, 5.403], [-6.292, -1.815, 5.396], [-4.717, 0.908, 5.392], [-3.142, 3.63, 5.398], [-1.572, 0.908, 5.401], [-4.728, -4.54, 7.331], [-4.715, 0.913, 7.332], [-9.437, -1.811, 7.335], [-3.143, -1.82, 7.335], [-3.135, 3.628, 7.341], [-6.295, -1.811, 7.337], [-1.568, 0.909, 7.346], [-7.869, -4.536, 7.348], [-6.294, 0.01, 8.018], [-4.723, -2.725, 8.022], [-3.148, -0.004, 8.024], [-11.001, -2.728, 8.028], [-4.712, 2.727, 8.032], [-6.297, -5.446, 8.041], [-7.868, -2.716, 8.042], [-9.432, -5.451, 8.058], [-6.29, 0.033, 9.878], [-3.153, -0.018, 9.883], [-4.736, -2.738, 9.884], [-10.996, -2.737, 9.89], [-4.695, 2.736, 9.897], [-6.311, -5.444, 9.91], [-7.874, -2.691, 9.91], [-9.422, -5.46, 9.935], [-6.281, -1.783, 10.465], [-3.153, -1.843, 10.468], [-4.71, 0.916, 10.483], [-1.561, 0.87, 10.48], [-4.732, -4.548, 10.494], [-3.126, 3.635, 10.523], [-9.454, -1.804, 10.526], [-7.863, -4.513, 10.521], [-6.204, -1.64, 12.41], [-3.235, -1.974, 12.413], [-1.673, 0.524, 12.422], [-4.668, 0.987, 12.456], [-7.626, -4.19, 12.459], [-4.832, -4.665, 12.466], [-9.457, -1.832, 12.51], [-3.148, 3.704, 12.531], [-2.93, 1.833, 12.918], [-5.447, -3.042, 14.678], [-6.319, 0.938, 14.696], [-7.714, -1.518, 14.712], [-4.122, -0.649, 14.716], [-6.768, -5.459, 14.723], [-9.115, -3.902, 14.752], [-0.277, 0.322, 14.756], [-4.923, 3.419, 14.754], [-2.666, 1.824, 14.816], [-3.598, -2.536, 16.823], [-4.511, 1.338, 16.791], [-2.203, -0.12, 16.806], [-4.965, -4.955, 16.815], [-5.898, -1.09, 16.826], [-9.512, -1.94, 16.813], [-7.263, -3.497, 16.827], [-3.079, 3.779, 16.789], [-8.649, -5.891, 16.815], [-4.036, -0.596, 18.906], [-4.914, 3.335, 18.9], [-2.642, 1.822, 18.891], [-5.425, -3.02, 18.917], [-6.311, 0.914, 18.913], [-6.819, -5.439, 18.911], [-7.706, -1.507, 18.914], [-0.363, 0.308, 18.899], [-9.105, -3.93, 18.901], [-3.597, -2.557, 21.022], [-4.474, 1.349, 20.991], [-2.19, -0.123, 20.995], [-5.007, -5.0, 21.033], [-5.858, -1.051, 20.996], [-9.556, -1.99, 21.007], [-7.248, -3.456, 20.991], [-3.089, 3.757, 20.989], [-8.649, -5.87, 20.986]]}, "structure_relaxed_in_r2scan": {"lattice_angstrom": [[-3.145, 5.448, 0.0], [-7.864, -8.172, 0.0], [-0.453, -4.097, 38.538]], "species": ["Al", "Al", "Al", "Al", "Al", "Al", "Al", "Al", "Al", "Ti", "Ti", "Ti", "Ti", "Ti", "Ti", "Ti", "Ti", "N", "N", "N", "N", "N", "N", "N", "N", "Al", "Al", "Al", "Al", "Al", "Al", "Al", "Al", "N", "N", "N", "N", "N", "N", "N", "N", "Ga", "Ga", "Ga", "Ga", "Ga", "Ga", "Ga", "Ga", "N", "N", "N", "N", "N", "N", "N", "N", "Al", "Al", "Al", "Al", "Al", "Al", "Al", "Al", "N", "N", "N", "N", "N", "N", "N", "N", "Ga", "Ga", "Ga", "Ga", "Ga", "Ga", "Ga", "Ga", "N", "N", "N", "N", "N", "N", "N", "N", "Al", "Al", "Al", "Al", "Al", "Al", "Al", "Al", "N", "N", "N", "N", "N", "N", "N", "N", "Ga", "Ga", "Ga", "Ga", "Ga", "Ga", "Ga", "Ga", "N", "N", "N", "N", "N", "N", "N", "N", "Al", "Al", "Al", "Al", "Al", "Al", "Al", "Al", "N", "N", "N", "N", "N", "N", "N", "N", "Ga", "Ga", "Ga", "Ga", "Ga", "Ga", "Ga", "Ga", "N", "N", "N", "N", "N", "N", "N", "N", "Al", "Al", "Al", "Al", "Al", "Al", "Al", "Al", "N", "N", "N", "N", "N", "N", "N", "N", "Ti", "Ti", "Ti", "Ti", "Ti", "Ti", "Ti", "Ti", "N", "Al", "Al", "Al", "Al", "Al", "Al", "Al", "Al", "Al", "Ti", "Ti", "Ti", "Ti", "Ti", "Ti", "Ti", "Ti", "Ti", "Al", "Al", "Al", "Al", "Al", "Al", "Al", "Al", "Al", "Ti", "Ti", "Ti", "Ti", "Ti", "Ti", "Ti", "Ti", "Ti"], "cartesian_positions_angstrom": [[-1.335, 1.921, -15.603], [-2.725, -0.453, -15.581], [-4.105, -2.85, -15.575], [-7.815, -3.866, -15.593], [-5.469, -5.25, -15.592], [-9.984, -2.189, -15.584], [-6.418, -1.419, -15.563], [-4.982, 1.08, -15.54], [-3.537, 3.562, -15.55], [-4.689, -0.943, -13.322], [-3.148, 1.748, -13.316], [-6.253, -3.624, -13.275], [-9.45, -3.697, -13.245], [-7.837, -6.343, -13.196], [-7.872, -0.946, -13.161], [-6.289, 1.795, -13.111], [-1.564, -0.917, -13.124], [-7.885, -2.763, -12.396], [-1.587, 2.696, -12.389], [-6.304, -0.031, -12.39], [-4.72, -2.696, -12.363], [-3.156, -0.001, -12.374], [-6.277, -5.401, -12.372], [-4.71, 2.719, -12.383], [-7.846, -8.138, -12.384], [-1.577, 2.72, -10.485], [-7.866, -2.732, -10.487], [-4.721, -2.715, -10.467], [-3.152, 0.002, -10.476], [-6.291, -0.008, -10.479], [-6.288, -5.435, -10.468], [-4.714, 2.723, -10.471], [-11.003, -2.714, -10.471], [-4.713, -4.536, -9.895], [-9.432, -1.81, -9.901], [-3.143, -1.815, -9.894], [-3.144, 3.636, -9.903], [-6.298, -1.82, -9.897], [-1.575, 0.907, -9.898], [-7.869, -4.543, -9.899], [-4.723, 0.907, -9.898], [-4.715, -4.538, -7.937], [-1.572, 0.909, -7.939], [-6.293, -1.816, -7.937], [-7.864, -4.54, -7.939], [-9.433, -1.814, -7.94], [-3.143, 3.634, -7.94], [-3.144, -1.815, -7.936], [-4.719, 0.908, -7.937], [-11.007, -2.722, -7.277], [-6.29, -5.446, -7.275], [-4.718, -2.722, -7.273], [-4.716, 2.725, -7.275], [-6.29, -0.001, -7.272], [-7.864, -2.724, -7.273], [-3.145, 0.002, -7.274], [-9.436, -5.447, -7.274], [-7.864, -2.724, -5.38], [-6.291, -0.0, -5.38], [-4.718, 2.724, -5.382], [-6.291, -5.448, -5.382], [-4.718, -2.723, -5.381], [-3.145, 0.0, -5.382], [-9.437, -5.448, -5.382], [0.0, 0.0, -5.383], [-9.437, -1.816, -4.806], [-4.719, -4.54, -4.806], [-3.146, -1.816, -4.806], [-7.865, -4.541, -4.806], [-6.292, -1.816, -4.805], [-4.718, 0.908, -4.805], [-3.146, 3.632, -4.806], [-1.573, 0.908, -4.806], [-9.436, -1.816, -2.846], [-4.718, -4.54, -2.846], [-3.145, -1.816, -2.846], [-7.864, -4.54, -2.846], [-6.291, -1.816, -2.846], [-4.718, 0.908, -2.846], [-3.145, 3.632, -2.846], [-1.573, 0.908, -2.846], [-7.864, -2.724, -2.178], [-6.291, 0.0, -2.178], [-4.718, 2.724, -2.178], [-6.291, -5.448, -2.178], [-4.718, -2.724, -2.178], [-3.145, 0.0, -2.178], [-9.436, -5.448, -2.178], [0.0, 0.0, -2.178], [-7.864, -2.724, -0.286], [-6.291, 0.0, -0.286], [-4.718, 2.724, -0.286], [-6.291, -5.448, -0.286], [-4.718, -2.724, -0.286], [-3.145, 0.0, -0.286], [-9.436, -5.448, -0.286], [0.0, 0.0, -0.286], [-9.436, -1.816, 0.286], [-4.718, -4.54, 0.286], [-3.145, -1.816, 0.286], [-7.864, -4.54, 0.286], [-6.291, -1.816, 0.286], [-4.718, 0.908, 0.286], [-3.145, 3.632, 0.286], [-1.573, 0.908, 0.286], [-9.436, -1.816, 2.252], [-4.718, -4.54, 2.252], [-3.145, -1.816, 2.252], [-7.864, -4.54, 2.252], [-6.291, -1.816, 2.252], [-4.718, 0.908, 2.252], [-3.145, 3.632, 2.252], [-1.573, 0.908, 2.252], [-7.864, -2.724, 2.919], [-6.291, 0.0, 2.919], [-4.718, 2.724, 2.919], [-6.291, -5.448, 2.919], [-4.718, -2.724, 2.919], [-3.145, 0.0, 2.919], [-9.436, -5.448, 2.919], [0.0, 0.0, 2.919], [-7.865, -2.724, 4.812], [-6.292, 0.0, 4.811], [-4.716, 2.724, 4.811], [-6.294, -5.448, 4.811], [-4.719, -2.724, 4.812], [-3.144, 0.0, 4.812], [-9.435, -5.449, 4.812], [0.0, -0.001, 4.814], [-9.438, -1.815, 5.387], [-4.723, -4.542, 5.38], [-3.144, -1.817, 5.384], [-7.866, -4.54, 5.393], [-6.294, -1.816, 5.384], [-4.718, 0.909, 5.382], [-3.143, 3.63, 5.388], [-1.572, 0.908, 5.391], [-4.727, -4.543, 7.337], [-4.713, 0.914, 7.341], [-9.438, -1.814, 7.348], [-3.14, -1.818, 7.345], [-3.134, 3.627, 7.35], [-6.296, -1.812, 7.345], [-1.57, 0.908, 7.355], [-7.87, -4.54, 7.357], [-6.292, 0.011, 7.991], [-4.721, -2.727, 7.988], [-3.146, -0.002, 8.005], [-11.004, -2.728, 8.007], [-4.709, 2.728, 8.009], [-6.297, -5.448, 8.019], [-7.868, -2.721, 8.014], [-9.433, -5.454, 8.037], [-6.286, 0.036, 9.879], [-3.153, -0.016, 9.897], [-4.735, -2.742, 9.872], [-11.003, -2.741, 9.897], [-4.692, 2.737, 9.906], [-6.316, -5.45, 9.919], [-7.872, -2.704, 9.912], [-9.424, -5.463, 9.946], [-6.278, -1.785, 10.401], [-3.162, -1.846, 10.417], [-4.712, 0.92, 10.443], [-1.562, 0.872, 10.471], [-4.73, -4.545, 10.451], [-3.124, 3.638, 10.497], [-9.458, -1.817, 10.474], [-7.87, -4.524, 10.498], [-6.306, -1.665, 12.337], [-3.162, -1.952, 12.355], [-1.706, 0.499, 12.423], [-4.679, 1.012, 12.419], [-7.58, -4.158, 12.436], [-4.829, -4.687, 12.41], [-9.348, -1.815, 12.436], [-3.222, 3.666, 12.513], [-2.934, 1.826, 12.93], [-5.468, -3.054, 14.621], [-6.324, 0.963, 14.659], [-7.708, -1.528, 14.69], [-4.151, -0.644, 14.672], [-6.799, -5.483, 14.685], [-9.086, -3.922, 14.725], [-0.264, 0.29, 14.738], [-4.95, 3.442, 14.742], [-2.662, 1.827, 14.809], [-3.612, -2.498, 16.792], [-4.555, 1.319, 16.742], [-2.199, -0.094, 16.785], [-4.957, -4.939, 16.771], [-5.934, -1.125, 16.807], [-9.498, -1.95, 16.776], [-7.263, -3.522, 16.832], [-3.079, 3.761, 16.72], [-8.635, -5.896, 16.827], [-4.048, -0.59, 18.813], [-4.924, 3.338, 18.813], [-2.657, 1.826, 18.8], [-5.421, -3.022, 18.838], [-6.332, 0.912, 18.833], [-6.801, -5.447, 18.833], [-7.72, -1.516, 18.843], [-0.358, 0.305, 18.814], [-9.116, -3.937, 18.819], [-3.603, -2.538, 20.899], [-4.491, 1.344, 20.825], [-2.192, -0.103, 20.853], [-5.009, -4.999, 20.918], [-5.869, -1.056, 20.836], [-9.564, -2.0, 20.882], [-7.25, -3.462, 20.841], [-3.103, 3.751, 20.846], [-8.651, -5.867, 20.829]]}}], "notes_on_the_results": {"notes": ["in cell 1 one or more of the contact's atoms have at least four N neighbours, as in their nitride, which the mixed layer's thickness can miss; the barrier is that of this reacted interface", "in 1 of its 2 cells the two crystals have mixed, so the interface isn't abrupt: the barrier there is that of the mixed layer found, and not of the contact's own crystal and face, and the interface energy includes the heat of that reaction, as far as this thin cell and short search let it go"]}, "run_times": ["structure search with the learned potential PET-MAD, 6 runs (80 to 214 atoms): 368 to 1,097 s each on 16 vCPUs (AMD EPYC).", "r²SCAN relaxation in our DFT code, 2 runs (188 to 214 atoms): 324 to 352 s each on 16 vCPUs (AMD EPYC).", "r²SCAN single point in our DFT code (188 atoms): 664 s on 16 vCPUs (AMD EPYC).", "r²SCAN single point in our DFT code (214 atoms): 272 s on 16 vCPUs (AMD EPYC)."]}